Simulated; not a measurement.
{"formula": "LaPt3Au9", "space_group": "C2/m", "property": "relaxed structure and formation energy", "method": {"name": "r²SCAN", "program": "dft", "known_error": "On alloys and other crystals with few anions or none in our tests, it missed measured formation enthalpies by 0.05 eV per atom and volumes by 1.5% on average. Its competing phases and elements may have used any of our builds. Put on one zero, their energies agreed within 0.13 meV per atom in nine of ten, but about one magnetic run in fifty ended in another state."}, "notes": ["A learned potential took the relaxation's first steps, and DFT finished it. No distortion of lower symmetry was looked for, except any that an order of spins or orbitals brings, so the crystal may be unstable against one.", "The values with spin–orbit coupling rest on a further run, with no atom moved. All the others leave it out.", "The hull is built from a list of measured and predicted phases of these elements, in the same method. Most of those were relaxed by a learned potential and then loosely by DFT, which in a few left the potential's cell as it was.", "In our tests the cohesive energies of 22 transition metals missed by 0.4 eV per atom on average, and a compound carries its elements' errors in proportion.", "The states at the Fermi level are averaged over about 0.1 eV.", "A label such as Pt1 counts that element's sites, in the structure's order.", "The formation energy is relative to double hcp La, fcc Pt and fcc Au.", "Our list of phases has no other structure of this formula, so none was compared."], "structure": {"cell": {"a": 5.689, "b": 13.029, "c": 7.101, "beta": 112.06}, "sites": [["La", "2a", 0, 0, 0], ["Pt", "2c", 0, 0, 0.5], ["Pt", "4e", 0.25, 0.25, 0], ["Au", "2d", 0, 0.5, 0.5], ["Au", "8j", 0.1084, 0.3912, 0.2162], ["Au", "8j", 0.1531, 0.1716, 0.3374]], "relaxed_in": "r²SCAN", "before_relaxation": {"source": "a calculated one from the Alexandria database", "space_group": "C2/m", "cell": {"a": 5.712, "b": 13.191, "c": 7.182, "beta": 112.1}, "sites": [["La", "2a", 0, 0, 0], ["Pt", "2c", 0, 0, 0.5], ["Pt", "4e", 0.25, 0.25, 0], ["Au", "2d", 0, 0.5, 0.5], ["Au", "8j", 0.1086, 0.3915, 0.2154], ["Au", "8j", 0.1546, 0.1716, 0.3375]]}}, "values": {"formation_energy_eV_per_atom": -0.296, "energy_above_hull_meV_per_atom": 49, "cohesive_energy_eV_per_atom": 4.28, "band_gap_eV": 0.0, "states_at_fermi_level_per_eV_per_atom": 0.26, "unenhanced_sommerfeld_coefficient_mJ_per_K2_per_mol_of_atoms": 0.62, "density_g_per_cm3": 17.0, "volume_Å3_per_atom": 18.76, "magnetic_order": "none", "formation_energy_with_spin_orbit_eV_per_atom": -0.293, "band_gap_with_spin_orbit_eV": 0.0, "states_at_fermi_level_with_spin_orbit_per_eV_per_atom": 0.26, "dimensions_of_bonding": 3, "is_polar": false, "nearest_neighbours_Å": {"Pt–Au": 2.71, "Au–Au": 2.72, "La–Au": 3.15}, "neighbours": {"La": "14 Au at 3.15 to 3.62 Å and 6 Pt at 3.55 Å", "Pt1": "10 Au (4 at 2.77, 4 at 2.80 and 2 at 2.84 Å) and 2 La at 3.55 Å [icosahedron]", "Pt2": "8 Au at 2.71 to 2.84 Å, 2 Pt at 2.84 Å and 2 La at 3.55 Å [icosahedron]", "Au1": "8 Au (4 at 2.72 and 4 at 2.92 Å), 2 Pt at 2.84 Å and 2 La at 3.62 Å [icosahedron]", "Au2": "3 Pt (1 at 2.71, 1 at 2.75 and 1 at 2.77 Å), 7 Au at 2.72 to 3.13 Å and 2 La at 3.45 and 3.52 Å", "Au3": "3 Pt (1 at 2.80, 1 at 2.81 and 1 at 2.84 Å), 9 Au at 2.92 to 3.50 Å and 1 La at 3.15 Å"}, "lowest_mixture_of_other_formulas": [{"formula": "Au", "share_of_atoms": 0.538}, {"formula": "LaPt2Au3", "space_group": "Imm2", "share_of_atoms": 0.308, "formation_energy_eV_per_atom": -0.707, "structure_is_by_analogy": true}, {"formula": "LaPt5", "space_group": "P6/mmm", "share_of_atoms": 0.154, "formation_energy_eV_per_atom": -0.83, "structure_is_from": "the Materials Project"}], "energy_above_that_mixture_meV_per_atom": 49}, "notes_on_the_results": {"notes": ["No lower state came from starting with parallel spins."]}, "run_times": {"relaxation_and_ground_state": ["The learned potential PET-MAD, first guess at the structure, which DFT may not use (13 atoms): 13 s on 4 vCPUs (AMD EPYC).", "r²SCAN single point, 2 runs (13 atoms): 13 s (180 k-points, light settings) and 53 s (48 k-points, spin-polarised) on 4 vCPUs.", "r²SCAN single point, 3 runs (13 atoms): from 11 s (180 k-points, spin-polarised, light settings) to 16 s (420 k-points) on 16 vCPUs (AMD EPYC), summing to 39 s.", "r²SCAN relaxation (13 atoms, 192 k-points, 5 steps): 46 s on 16 vCPUs (Intel Xeon).", "r²SCAN single point with band energies (13 atoms, 240 k-points, bands at 294 k-points): 23 s on 16 vCPUs (AMD EPYC).", "r²SCAN single point with density of states (13 atoms, 80 k-points, 640-point k-mesh for the density of states): 18 s on 16 vCPUs (AMD EPYC).", "r²SCAN+SOC single point with density of states (13 atoms, 80 k-points, 640-point k-mesh for the density of states): 2.1 min on 16 vCPUs (AMD EPYC).", "Together these used 72 vCPU-minutes."]}}